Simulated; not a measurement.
{"formula": "GaPSe3S", "space_group": "P1", "property": "second-order optical susceptibility", "method": {"name": "r²SCAN perturbation theory to third order, for the electrons at low frequency with the ions held, on the structure from r²SCAN+rVV10", "program": "The DFT code, with our own scripts for the figures over directions", "known_error": "In our tests on 17 crystals with gaps over 1.5 eV in r²SCAN, a main entry was typically 15% from the one measured with infrared light and at worst 3 times it, in NaNO₂, and small entries were far rougher."}, "notes": ["The response has local fields but no excitons, and keeps r²SCAN's own gap, which is about 1.8 eV on its k-mesh, though a mesh can miss the band edges.", "d is half of χ⁽²⁾, in Voigt's notation with x along a, y along b and z normal to both. Symmetry, and Kleinman's at low frequency, gives the entries that aren't listed, and all change sign in the inverted crystal.", "A powder's d is Kurtz and Perry's root mean square over orientations, which ignores phase matching. The largest d is a size, without its sign.", "The remaining notes are on the crystal's structure and ground state.", "The gap in r²SCAN+rVV10 is typically 20 to 30% too narrow, by our tests."], "structure": {"cell": {"a": 5.661, "b": 5.732, "c": 6.074, "alpha": 118.14, "beta": 116.98, "gamma": 89.82}, "sites": [["Ga", "1a", 0, 0, 0], ["P", "1a", 0.2413, 0.7492, 0.5071], ["Se", "1a", 0.3675, 0.405, 0.2536], ["Se", "1a", 0.5888, 0.1162, 0.7542], ["Se", "1a", 0.8767, 0.8496, 0.2528], ["S", "1a", 0.1428, 0.6465, 0.7424]], "relaxed_in": "r²SCAN+rVV10", "starting_structure": "a calculated one from the Open Quantum Materials Database"}, "values": {"powder_d_pm_per_V": 38.0, "largest_d_with_pump_and_harmonic_polarised_alike_pm_per_V": 64.0, "light_polarised_for_that_d": "at θ = 55° from z and φ = 152° from x", "d_pm_per_V": {"d14": 38.1, "d31": -21.3, "d32": 18.2, "d22": 11.0, "d13": 10.5, "d11": 9.54, "d16": -4.28, "d23": 3.88, "d12": 3.75, "d33": -0.98}, "refractive_indices_for_light_polarised": {"at θ = 71° from z and φ = −100° from x": 2.474, "at θ = 83° from z and φ = −7° from x": 2.514, "at θ = 20° from z and φ = 104° from x": 2.571}, "miller_ratio_pm_per_V": 0.248}, "ground_state": {"method": "r²SCAN+rVV10", "program": "dft", "energy_above_hull_meV_per_atom": 0, "magnetic_order": "none"}, "notes_on_the_results": {"notes": ["Miller's ratio is the powder's d over the cube of the mean linear susceptibility. The run bounds its own numerical error at 0.05 pm/V in an entry of d."]}, "run_times": {"this_property": ["r²SCAN DFPT Raman tensors and χ⁽²⁾ with their ground state (6 atoms, 4×4×4 k-mesh, 180-point k-mesh for the density and further k-points of its own for the field's response): 93 s on 16 vCPUs (AMD EPYC)."]}}